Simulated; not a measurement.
{"formula": "Ca2ZnSi3", "space_group": "Fmmm", "property": "Bader charges", "method": {"name": "r²SCAN, with Bader's analysis of the density", "program": "our DFT code", "known_error": "In our tests on over 100 crystals, our DFT code's and VASP's mean charges of an element differed by 0.01 e in the median, and by about 0.3 e at most, in perchlorates, where our DFT code's match a calculation with all the electrons."}, "notes": ["Sites are numbered by element in the order of the structure's list, and are given only where an element's atoms differ by 0.05 e or more.", "A Bader charge is not an oxidation state: in a salt it's usually smaller, and in an alloy it also counts how the atoms share the space.", "Our own script averages the atoms' charges, and gives any maximum of the density on a bond between two like atoms of a non-metal or metalloid to those atoms.", "Electrons between the atoms, as in an electride, count as an atom's unless the density has a maximum there."], "caution": "The crystal's structure or ground state is in some doubt; see the notes after the results.", "structure": {"cell": {"a": 8.11, "b": 8.718, "c": 14.036}, "sites": [["Ca", "8f", 0.25, 0.25, 0.25], ["Ca", "8h", 0, 0.2449, 0], ["Zn", "8i", 0, 0, 0.3336], ["Si", "8i", 0, 0, 0.1659], ["Si", "16n", 0.2491, 0, 0.4169]], "relaxed_in": "r²SCAN", "starting_structure": "a calculated one, made by putting other elements into a structure from the Materials Project or the Crystallography Open Database and relaxing it with the learned potential PET-OMat"}, "values": {"mean_charges_e": {"Ca": 1.37, "Zn": -0.39, "Si": -0.78}, "charges_of_unlike_sites_e": {"Si1": -0.82, "Si2": -0.77}, "mean_basin_volumes_Å3": {"Ca": 14.3, "Zn": 20.4, "Si": 25.0}}, "ground_state": {"method": "r²SCAN", "program": "our DFT code", "energy_above_hull_meV_per_atom": 0, "magnetic_order": "none"}, "notes_on_the_results": {"notes": ["The remaining notes are on the crystal's structure and ground state.", "Learned potentials relaxed some other structures of this formula and put them higher, and DFT didn't calculate them, so one may still be lower."]}, "run_times": {"this_property": ["Our DFT code, r²SCAN single point with Bader charges (12 atoms, 360 k-points): 12 s on 16 vCPUs (AMD EPYC)."]}}